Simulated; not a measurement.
{"formula": "NaGaGeTe3", "space_group": "Cmcm", "property": "Bader charges", "method": {"name": "r²SCAN+rVV10, with Bader's analysis of the density", "program": "our DFT code", "known_error": "In our tests on over 100 crystals, our DFT code's and VASP's mean charges of an element differed by 0.01 e in the median, and by about 0.3 e at most, in perchlorates, where our DFT code's match a calculation with all the electrons."}, "notes": ["Sites are numbered by element in the order of the structure's list, and are given only where an element's atoms differ by 0.05 e or more.", "A Bader charge is not an oxidation state: in a salt it's usually smaller, and in an alloy it also counts how the atoms share the space.", "Our own script averages the atoms' charges, and gives any maximum of the density on a bond between two like atoms of a non-metal or metalloid to those atoms.", "Electrons between the atoms, as in an electride, count as an atom's unless the density has a maximum there.", "The values leave out spin–orbit coupling."], "caution": "The crystal's structure or ground state is in some doubt; see the notes after the results.", "structure": {"cell": {"a": 4.256, "b": 14.442, "c": 11.242}, "sites": [["Na", "4c", 0, 0.2413, 0.25], ["Ga", "4c", 0, 0.5398, 0.25], ["Ge", "4a", 0, 0, 0], ["Te", "4c", 0, 0.925, 0.25], ["Te", "8f", 0, 0.3611, 0.5593]], "relaxed_in": "r²SCAN+rVV10", "starting_structure": "a calculated one from the Open Quantum Materials Database"}, "values": {"mean_charges_e": {"Na": 0.86, "Ga": 0.63, "Ge": 0.5, "Te": -0.66}, "charges_of_unlike_sites_e": {"Te1": -0.63, "Te2": -0.68}, "mean_basin_volumes_Å3": {"Na": 11.0, "Ga": 16.9, "Ge": 19.5, "Te": 41.8}}, "ground_state": {"method": "r²SCAN+rVV10", "program": "our DFT code", "energy_above_hull_meV_per_atom": 60, "magnetic_order": "none"}, "notes_on_the_results": {"notes": ["The remaining notes are on the crystal's structure and ground state.", "The ground state's bands, in r²SCAN+rVV10, touch or overlap only slightly, and that functional can close a real gap."]}, "run_times": {"this_property": ["Our DFT code, r²SCAN+rVV10 single point with Bader charges (12 atoms, 288 k-points): 19 s on 16 vCPUs (Intel Xeon)."]}}